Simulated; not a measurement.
{"formula": "Zr2CoIrAs2", "space_group": "Pm", "property": "Mössbauer parameters", "of": {"nucleus": "193Ir"}, "method": {"name": "r²SCAN", "program": "dft", "known_error": "These runs use's own PAW data, which differ from the ground state's."}, "notes": ["Spin–orbit coupling is left out, which can move the gradients at and beside Ir. In our tests it moved some heavy elements' by next to nothing, and Bi's in Bi₂Se₃ by over half.", "The line was fitted to shifts from −2.26 to +0.26 mm/s, so one outside that range may be further off.", "The remaining notes are on the crystal's structure and ground state.", "r²SCAN puts the magnetic metals Cr, Fe and Co too low in energy beside many of their compounds, so one that has been made can seem unstable, most of all where that element is among its competing phases.", "The gap in r²SCAN is typically 20 to 30% too narrow, by our tests."], "structure": {"cell": {"a": 7.327, "b": 4.216, "c": 13.997, "beta": 99.78}, "sites": [["Zr", "1a", 0, 0, 0], ["Zr", "1a", 0.2387, 0, 0.7501], ["Zr", "1a", 0.488, 0, 0.5035], ["Zr", "1a", 0.7461, 0, 0.2418], ["Zr", "1b", 0.0097, 0.5, 0.5059], ["Zr", "1b", 0.2449, 0.5, 0.2415], ["Zr", "1b", 0.5029, 0.5, 0.0057], ["Zr", "1b", 0.7641, 0.5, 0.7584], ["Co", "1a", 0.1851, 0, 0.5663], ["Co", "1a", 0.6884, 0, 0.0604], ["Co", "1a", 0.9402, 0, 0.8173], ["Co", "1b", 0.1855, 0.5, 0.0595], ["Ir", "1a", 0.4343, 0, 0.3108], ["Ir", "1b", 0.4382, 0.5, 0.8157], ["Ir", "1b", 0.6881, 0.5, 0.5671], ["Ir", "1b", 0.9361, 0.5, 0.3122], ["As", "1a", 0.1237, 0, 0.3805], ["As", "1a", 0.3707, 0, 0.1182], ["As", "1a", 0.6345, 0, 0.8802], ["As", "1a", 0.882, 0, 0.631], ["As", "1b", 0.1217, 0.5, 0.8798], ["As", "1b", 0.3674, 0.5, 0.6269], ["As", "1b", 0.6239, 0.5, 0.3766], ["As", "1b", 0.8737, 0.5, 0.1184]], "relaxed_in": "r²SCAN", "starting_structure": "a calculated one from the Open Quantum Materials Database"}, "values": {"sites": {"Ir1": {"isomer_shift_mm_per_s": 0.36, "quadrupole_splitting_mm_per_s": 0.92, "Vzz_1e21_V_per_m2": 5.75, "asymmetry": 0.48, "Vzz_axis": "along its bonds to As and Zr"}, "Ir2": {"isomer_shift_mm_per_s": 0.33, "quadrupole_splitting_mm_per_s": -0.19, "Vzz_1e21_V_per_m2": -1.26, "asymmetry": 0.11, "Vzz_axis": "at 25° to its shortest bond (to As)"}, "Ir3": {"isomer_shift_mm_per_s": 0.32, "quadrupole_splitting_mm_per_s": -0.18, "Vzz_1e21_V_per_m2": -1.07, "asymmetry": 0.71, "Vzz_axis": "at 55° to its shortest bond (to As)"}, "Ir4": {"isomer_shift_mm_per_s": 0.33, "quadrupole_splitting_mm_per_s": 0.97, "Vzz_1e21_V_per_m2": 6.21, "asymmetry": 0.33, "Vzz_axis": "along its bonds to As and Zr"}}, "mean_isomer_shift_mm_per_s": 0.33}, "ground_state": {"method": "r²SCAN", "program": "dft", "energy_above_hull_meV_per_atom": 25, "magnetic_order": "none"}, "notes_on_the_results": {"notes": ["The parameters are for atoms at rest. Velocities are for the γ ray of 73 keV. The splitting has the sign of eQVzz, for the ground level's tabulated quadrupole moment Q of +751 mb (Stone, IAEA, INDC(NDS)-0833, 2021). A site's number counts its element's sites in the structure's order.", "By Löwdin's projections in the DFT code, Ir1's d orbitals hold 8.09 electrons, and dxy + dx²−y² − (dxz + dyz)/2 − dz² is +0.02, with z along the axis of Vzz; Ir2's d orbitals hold 8.09 electrons, and dxy + dx²−y² − (dxz + dyz)/2 − dz² is +0.02, with z along the axis of Vzz; Ir4's d orbitals hold 8.09 electrons, and dxy + dx²−y² − (dxz + dyz)/2 − dz² is +0.02, with z along the axis of Vzz. These counts move charge from anions to cations, so they compare only between sites with like neighbours, and to about 0.03 electron. A positive imbalance makes Vzz more positive, but uneven p orbitals, which aren't counted, often outweigh it.", "The isomer shift is against Ir metal, from the density at the nucleus by a straight line that is fitted to the measured shifts of 7 sites. So few sites make the known error itself unsure, and five of them are complex ions, which we calculated in salts of our own choice."]}, "run_times": {"this_property": ["r²SCAN single point with electric field gradients (24 atoms, 100 k-points): 91 s on 4 vCPUs (Intel Xeon).", "r²SCAN single point (24 atoms, 100 k-points): 54 s on 16 vCPUs (AMD EPYC).", "Together these used 20 vCPU-minutes."]}}